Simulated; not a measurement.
{"formula": "CsRbFeF6", "space_group": "I-4m2", "property": "magnetic ground state among collinear orders", "method": {"name": "r²SCAN+U (U = 2.5 eV on Fe)", "program": "dft", "known_error": "On oxides and halides with a U in our tests, it told rightly whether a magnet has a net moment or is an antiferromagnet in 158 of 184, missed measured ordered moments by 0.3 μB on average, and gave an order to 10 of 11 that really have none. Its competing phases and elements may have used any of our builds. Put on one zero, their energies agreed within 0.13 meV per atom in nine of ten, but about one magnetic run in fifty ended in another state."}, "notes": ["The moments are spins alone, and a site's is that within a sphere whose radius is about 0.4 of its atom's shortest bond.", "A label such as F2 counts that element's sites, in the structure's order.", "In our tests on five chlorides and bromides, the gap in r²SCAN with a U was up to 1.5 eV too narrow. We have tested no fluoride, whose gap may be several eV too narrow.", "With a U, an order of the d orbitals can distort a crystal far more than it really does."], "caution": "Some of these results are doubtful; see the notes after them.", "values": {"magnetic_order": "ferromagnetic", "kind_of_order_is_decided_in_this_method": false, "net_moment_μB_per_formula_unit": 4.0, "magnetisation_T": 0.28, "site_moments_μB": {"Fe": 3.27, "F2": 0.09}, "list_of_orders": [{"order": "parallel spins", "energy_meV_per_magnetic_atom": 0}, {"order": "spins opposed in half of the Fe–Fe pairs at 6.13 Å and all at 6.36 Å", "energy_meV_per_magnetic_atom": 0.2}, {"order": "spins opposed in half of the Fe–Fe pairs at 6.13 Å and half at 6.36 Å", "energy_meV_per_magnetic_atom": 0.4}, {"order": "spins opposed in all of the Fe–Fe pairs at 6.13 Å and none at 6.36 Å", "energy_meV_per_magnetic_atom": 1.0}]}, "structure": {"cell": {"a": 6.358, "c": 8.325}, "sites": [["Cs", "2a", 0, 0, 0], ["Rb", "2b", 0, 0, 0.5], ["Fe", "2c", 0, 0.5, 0.25], ["F", "4f", 0, 0.5, 0.0377], ["F", "8h", 0.2093, 0.7093, 0.25]], "relaxed_in": "r²SCAN+U (U = 2.5 eV on Fe)", "starting_structure": "a guess, made by putting other elements into another crystal's structure, and relaxing or resizing it with learned potentials"}, "ground_state": {"method": "r²SCAN+U", "program": "dft", "energy_above_hull_meV_per_atom": 8}, "notes_on_the_results": {"notes": ["By their coarse meshes of k-points, the list's energies can be several meV off.", "The crystal's relaxation began in space group F-43m with 9 atoms in the primitive cell, and didn't keep that symmetry.", "The magnetic order is undecided, since the lowest states are too close to rank with confidence. One of them has opposed spins and no net moment, and the values are for another.", "This is the lowest state found from five collinear starts. The list's distances and energies, per Fe, are from rougher runs with fewer k-points, on the structure relaxed from parallel spins. With the full k-points, and relaxed only where that promised a gain, the best other state lies 0.2 meV per Fe higher. The gap depends on the order: in r²SCAN+U and on the same k-points, another state, with opposed spins and no net moment, has a gap that is 0.17 eV wider. The list leaves out the state without moments, which lies at +2715.", "The electrons with a U may settle in several states, and this is the lowest that a search found in this cell. The orbitals with a U have less symmetry than the starting structure, and the atoms were free to follow."]}}